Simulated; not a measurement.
{"formula": "CsPbIBr2", "space_group": "P4/mbm", "property": "refractive index and optical absorption", "method": {"name": "r²SCAN+rVV10 by independent particles, moved to HSE06's gap, without excitons, local fields, phonons or spin–orbit coupling", "program": "dft", "known_error": "In our tests on 54 crystals with direct gaps over 1.2 eV, it missed the refractive index measured below the gap by 3% on average, while Abbe numbers were about a quarter too high, and absorption near the edge was often only half the measured."}, "notes": ["If p, d or f levels of Pb and I form a band edge, spin–orbit coupling mixes them, which can shrink the spread between polarisations.", "The onsets share the error of HSE06's gap. In our tests on 56 compounds of Tl, Pb or Bi, HSE06 without spin–orbit coupling missed the measured gap by 0.5 eV on average, and was usually too wide.", "If this is a halide perovskite, its gap with the coupling is far too narrow: in our tests by 0.5 eV with germanium, and in static cubic cells by 1.1 to 2.1 with tin and 1.5 with lead.", "The remaining notes are on the crystal's structure and ground state.", "Without spin–orbit coupling, the gap in r²SCAN+rVV10 of a compound of Pb, Bi or Po can be far wider than the real one, as it is in PbTe and Bi₂Te₃.", "With spin–orbit coupling a gap in r²SCAN+rVV10 is usually too narrow, so it needn't be nearer the real one than the gap without."], "caution": "Some of these results are doubtful; see the notes after them.", "values": {"refractive_index_at_long_wavelengths": 2.14, "electronic_permittivity": 4.59, "refractive_index_at_589_nm": 2.38, "refractive_index_at_589_nm_by_polarisation": {"across c": 2.19, "along c": 2.72}, "birefringence_at_long_wavelengths": 0.238, "birefringence_at_589_nm": 0.529, "abbe_number": null, "onset_of_direct_absorption_at_1_per_μm_eV": 2.21, "onset_above_band_gap_eV": 0.06, "onset_of_direct_absorption_at_10_per_μm_eV": 2.98, "direct_absorption_at_589_nm_per_μm": 0, "efficiency_of_an_ideal_solar_cell_0.5_μm_thick_by_direct_absorption_percent": 17.4}, "structure": {"cell": {"a": 8.078, "c": 6.367}, "sites": [["Cs", "2c", 0, 0.5, 0.5], ["Pb", "2a", 0, 0, 0], ["I", "2b", 0, 0, 0.5], ["Br", "4g", 0.175, 0.675, 0]], "relaxed_in": "r²SCAN+rVV10", "starting_structure": "a calculated one, made by putting other elements into a structure from the Materials Project or the Crystallography Open Database and relaxing it with the learned potential PET-OMat"}, "ground_state": {"method": "r²SCAN+rVV10", "program": "dft", "energy_above_hull_meV_per_atom": 21, "magnetic_order": "none"}, "notes_on_the_results": {"notes": ["Every transition is moved up by 0.26 eV, which makes the least direct gap 2.15 eV, as in HSE06. That is also its band gap.", "The transition across r²SCAN+rVV10's least direct gap, at Z, is allowed: its Kane energy 2|p|²/m is 4.27 eV, as a mean over polarisations (0.00 across c and 13 along c).", "Some polarisation reaches 1 per μm at 2.16 eV, and at 2.69 eV all of them do, a spread of 0.54 eV. By axis, it is first reached at 2.69 eV across c and 2.16 eV along c.", "Up to 9 eV, the mean ε₂, smoothed by 0.1 eV, has peaks of 5.3 at 4.7 eV and 3.8 at 7.1 eV.", "The mean index rises by 0.2032 from 656 to 486 nm, for an Abbe number of 6.8, which doesn't count, since the crystal absorbs at or near those wavelengths.", "Sunlight (AM1.5G) offers 11.6 mA/cm² above the band gap of 2.15 eV, of which a film 500 nm thick on a mirror, with no reflection at its front, absorbs 10.3. With only the radiative loss of a perfect absorber with that gap, a film's efficiency would be 17.4%.", "Spin–orbit coupling, which is left out, narrows the least direct gap by 0.91 eV, and may move the onsets by as much. The absorption at 589 nm could then be much stronger. A solar cell's efficiency could be far from this one."]}, "run_times": {"this_property": ["HSE06 single point with band energies (10 atoms, 36 k-points, bands at 2 k-points): 12 s on 16 vCPUs (AMD EPYC).", "r²SCAN+rVV10 single point with independent-particle optics (10 atoms, 48 k-points, 12-point k-mesh for the optics, 124 bands, k·p interpolation between the k-points): 38 s on 4 vCPUs (AMD EPYC).", "r²SCAN+rVV10 single point with independent-particle optics (10 atoms, 48 k-points, 1 k-point for the optics, 23 empty bands): 17 s on 4 vCPUs (AMD EPYC).", "Together these used 6.9 vCPU-minutes."]}}